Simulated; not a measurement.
{"formula": "C10H4N2S6", "space_group": "P-1", "property": "refractive index and optical absorption", "method": {"name": "r²SCAN+rVV10 by independent particles, moved to HSE06's gap, without excitons, local fields, phonons or spin–orbit coupling", "program": "dft", "known_error": "In our tests on three crystals of molecules or rare-gas atoms the refractive index was 6 to 9% too high, partly because their relaxed cells are denser than the measured ones."}, "notes": ["The onsets rest on HSE06's gap, which is too narrow in such crystals, and leave out excitons, which lower a real edge and so take back much of that error, or reverse it. In our two tests, that gap lay 0.3 and 0.4 eV above the measured edge of absorption.", "Coordinates of k are in the reciprocal axes of the conventional cell."], "caution": "Some of these results are doubtful; see the notes after them.", "values": {"refractive_index_at_long_wavelengths": 2.18, "electronic_permittivity": 4.75, "refractive_index_at_589_nm": 2.18, "refractive_index_at_589_nm_by_polarisation": {"at 24° from b": 1.67, "at 6° from a": 2.31, "at 29° from c": 2.48}, "birefringence_at_long_wavelengths": 0.658, "birefringence_at_589_nm": 0.817, "abbe_number": null, "onset_of_direct_absorption_at_1_per_μm_eV": 1.1, "onset_above_band_gap_eV": 0.0, "onset_of_direct_absorption_at_10_per_μm_eV": 3.28, "direct_absorption_at_589_nm_per_μm": 1.7, "efficiency_of_an_ideal_solar_cell_0.5_μm_thick_by_direct_absorption_percent": 27.8}, "structure": {"cell": {"a": 6.77, "b": 7.315, "c": 13.372, "alpha": 76.23, "beta": 88.29, "gamma": 71.07}, "sites": [["C", "2i", 0.0071, 0.4521, 0.3093], ["C", "2i", 0.0255, 0.5507, 0.207], ["C", "2i", 0.0442, 0.2646, 0.9842], ["C", "2i", 0.1277, 0.1667, 0.0804], ["C", "2i", 0.1791, 0.9672, 0.272], ["C", "2i", 0.2133, 0.5662, 0.1732], ["C", "2i", 0.3192, 0.848, 0.472], ["C", "2i", 0.3698, 0.9782, 0.2451], ["C", "2i", 0.3976, 0.4909, 0.2361], ["C", "2i", 0.467, 0.2564, 0.5626], ["H", "2i", 0.293, 0.7674, 0.5482], ["H", "2i", 0.3005, 1.0004, 0.4748], ["H", "2i", 0.3433, 0.2774, 0.5059], ["H", "2i", 0.4558, 0.4015, 0.5745], ["N", "2i", 0.0045, 0.3663, 0.3939], ["N", "2i", 0.4468, 0.5691, 0.7145], ["S", "2i", 0.0269, 0.9102, 0.822], ["S", "2i", 0.1072, 0.8536, 0.3908], ["S", "2i", 0.1862, 0.3495, 0.8817], ["S", "2i", 0.2246, 0.6809, 0.0445], ["S", "2i", 0.3905, 0.1081, 0.1184], ["S", "2i", 0.3966, 0.1122, 0.6798]], "relaxed_in": "r²SCAN+rVV10", "starting_structure": "a measured one from the Crystallography Open Database"}, "ground_state": {"method": "r²SCAN+rVV10", "program": "dft", "energy_above_hull_meV_per_atom": 381, "magnetic_order": "none"}, "notes_on_the_results": {"notes": ["Every transition is moved up by 0.63 eV, which makes the least direct gap 1.10 eV, as in HSE06. That is also its band gap.", "The transition across r²SCAN+rVV10's least direct gap, at the zone-boundary point k = (0.5, 0.5, 0.5), is forbidden or nearly so: its Kane energy 2|p|²/m is under 0.01 eV. The first transition at that point whose mean Kane energy is 1 eV or more lies 2.89 eV higher.", "Some polarisation reaches 1 per μm at 1.10 eV, and at 1.20 eV all of them do, a spread of 0.10 eV. The first polarisation lies nearly perpendicular to the bc plane and the last nearly perpendicular to the ab plane, 87° apart.", "Up to 8 eV, the mean ε₂, smoothed by 0.1 eV, has 7 peaks, of which the lowest in energy and the most prominent are 1.3 at 1.2 eV, 3.0 at 3.6 eV, 3.2 at 4.6 eV and 3.3 at 6.8 eV.", "Light of 589 nm lies above the direct gap, so the index there is the real part of a complex one, which we haven't tested and which can change fast with the wavelength. The mean index rises by 0.0958 from 656 to 486 nm, for an Abbe number of 12.3, which doesn't count, since the crystal absorbs at or near those wavelengths.", "Sunlight (AM1.5G) offers 44.2 mA/cm² above the band gap of 1.10 eV, of which a film 500 nm thick on a mirror, with no reflection at its front, absorbs 37.5. With only the radiative loss of a perfect absorber with that gap, a film's efficiency would be 27.8%. That is as uncertain as the absorption near the edge.", "The shift exceeds the gap that it corrects, so the strength of the absorption near the edge is uncertain. Local fields, which are strong in a molecule or a molecular ion, would lower the index most along its bonds, and can halve the birefringence.", "The remaining notes are on the crystal's structure and ground state.", "Its volume ends 6% smaller than in the measured structure from which it began. The calculation leaves out thermal and zero-point expansion.", "In r²SCAN+rVV10, a gap as narrow as this crystal's is often half the real one, or less."]}, "run_times": {"this_property": ["HSE06 single point with band energies (44 atoms, 18 k-points, bands at 9 k-points): 35 s on 32 vCPUs (Intel Xeon).", "r²SCAN+rVV10 single point with independent-particle optics (44 atoms, 72 k-points, 220 bands, k·p interpolation between the k-points): 79 s on 16 vCPUs (AMD EPYC).", "r²SCAN+rVV10 single point with independent-particle optics (44 atoms, 72 k-points, 1 k-point for the optics, 51 empty bands): 47 s on 16 vCPUs (AMD EPYC).", "Together these used 52 vCPU-minutes."]}}